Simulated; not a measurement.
{"formula": "Sc4Co7Ge6", "space_group": "Im-3m", "property": "orbital make-up of the electronic states", "method": {"name": "r²SCAN, with Löwdin's projections of the states", "program": "our DFT code", "known_error": "In our tests on 61 crystals, our DFT code and VASP agreed within 0.05 eV on a centre and 1 point on a share nine times in ten, but another choice of orbitals often changes a share by 10 to 60% of itself, and typically moves a centre by 0.1 eV, or by 0.3 for an early metal's d and 0.7 for a metal's p."}, "notes": ["Our DFT code projects the states on free atoms' orbitals, made orthogonal by Löwdin's method, and our own script averages over energy, so counts and shares are approximate.", "A shell's centre is the mean energy of the middle 80% of its filled states, over all its element's atoms, and its marks are the means around their 10% and 90% points. Its count includes its share of the bonds, so a formally empty shell has one too.", "Energies are from the Fermi level, and states are counted down to −12 eV, or −17 for Sc 3d, Ge 4s and Ge 4p. A shell may have gaps between its marks, so its centre is a mean and needn't be a level. Weight in a distant band can pull a mark far out, and the centre too.", "Densities of states are of both spins, and are converged to about 5%, except beside narrow peaks and in dips. Those at the Fermi level are averaged over about 0.1 eV, so beside a steep edge they take in its tail.", "The rest of the states lies in shells that aren't named, such as most elements' outer s, or in no orbital, as between the atoms. Most metals' empty p shells aren't projected on, so their neighbours' counts and shares take in part of that weight.", "The d shell of Sc is wide enough to take in part of the neighbours' states, so its weight in the filled states and at the Fermi level can be too high.", "The remaining notes are on the crystal's structure and ground state.", "r²SCAN can give a metal moments that are too large, or that the real one lacks, and can choose the wrong order."], "caution": "The crystal's structure or ground state is in some doubt; see the notes after the results.", "structure": {"cell": {"a": 7.806}, "sites": [["Sc", "8c", 0.25, 0.25, 0.25], ["Co", "2a", 0, 0, 0], ["Co", "12d", 0.25, 0, 0.5], ["Ge", "12e", 0.3155, 0, 0]], "relaxed_in": "r²SCAN", "starting_structure": "a calculated one from the Materials Project"}, "values": {"filled_shells": {"Sc 3d": {"electrons_per_atom": 2.0, "centre_eV": -2.35, "lower_mark_eV": -6.4, "upper_mark_eV": -0.5}, "Co 3d": {"electrons_per_atom": 7.9, "centre_eV": -1.74, "lower_mark_eV": -3.5, "upper_mark_eV": -0.6}, "Ge 4s": {"electrons_per_atom": 1.4, "centre_eV": -9.08, "lower_mark_eV": -10.9, "upper_mark_eV": -4.8}, "Ge 4p": {"electrons_per_atom": 3.1, "centre_eV": -3.36, "lower_mark_eV": -6.2, "upper_mark_eV": -1.0}}, "states_at_the_fermi_level_per_eV_per_atom": 0.3, "mean_states_per_eV_per_atom_in_ranges_from_the_fermi_level": {"−1.5 to 0 eV": 1.23, "−0.3 to 0 eV": 0.44, "0 to 0.3 eV": 0.2, "0 to 1.5 eV": 0.54}, "shares_at_the_fermi_level_percent": {"Co 3d": 48, "Sc 3d": 23, "Ge 4p": 17, "Ge 4s": 1, "the rest": 11}, "states_at_the_fermi_level_per_eV_per_atom_of_its_element": {"Sc 3d": 0.29, "Co 3d": 0.35, "Ge 4s": 0.01, "Ge 4p": 0.14}}, "ground_state": {"method": "r²SCAN", "program": "our DFT code", "energy_above_hull_meV_per_atom": 0, "magnetic_order": "antiferromagnetic"}, "notes_on_the_results": {"notes": ["Within 1.5 eV of the Fermi level the density of states, per eV and atom and averaged over about 0.1 eV, is highest (2.16) at −1.35 eV. It stays above half of that from −2.63 to −0.83 eV, which reaches beyond those 1.5 eV. Within 1.5 eV of the Fermi level it is lowest (0.14) at +0.20 eV.", "The remaining notes are on the crystal's structure and ground state.", "A non-collinear magnetic order, of which none was calculated, is likely to be lower.", "In its magnetic order, a distortion strains the crystal by up to 0.2%, which is averaged out in the structure that is given."]}, "run_times": {"this_property": ["Our DFT code, r²SCAN single point with density of states (34 atoms, 5×5×5 k-mesh, 9×9×9 k-mesh for the density of states, spin-polarised): 2.3 min on 16 vCPUs (AMD EPYC)."]}}